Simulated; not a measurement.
{"formula": "CdSnP2", "space_group": "I-42d", "property": "an insulator's band gap by Slater's half-occupation idea, a semilocal stand-in for GW", "method": {"name": "the DFT-1/2 method, starting from the crystal as relaxed in r²SCAN+rVV10", "program": "VASP 6.6.1; Quantum ESPRESSO 7.5 for the free atoms' tabulated potentials", "run_in": "PBEsol-1/2", "in_general": "Ferreira, Marques and Teles's method (2008) adds to PBEsol the change in an atom's potential on losing half an electron, cut off to give the widest gap. It is self-consistent, without spin–orbit coupling. Against Tran and Blaha's measured gaps (2017), ours average 0.3 eV too wide for 32 semiconductors (at worst 1.0), and too narrow for five wide-gap oxides (0.5), seven wide-gap halides (1.0), and copper(I) oxide and halides (0.9). Quantum ESPRESSO's atomic code gives that change in the potential, and VASP the levels. Our own scripts trim the change, add it to the PAW data, choose the shells and radii, and find the band edges.", "caveats": ["Its base functional and its rule for d shells were kept here partly because the alternatives overshot measured gaps further, and this crystal may have been among those compared."]}, "caution": "Some of these results are doubtful; see the notes after them.", "values": {"band_gap_in_PBEsol-1/2_in_eV": 1.25, "excess_of_the_least_direct_gap_over_the_band_gap_in_PBEsol-1/2_in_eV": 0}, "structure": {"cell": {"a": 5.911, "c": 11.551}, "sites": [["Cd", "4a", 0, 0, 0], ["Sn", "4b", 0, 0, 0.5], ["P", "8d", 0.2571, 0.25, 0.125]], "relaxed_in": "r²SCAN+rVV10", "starting_structure": "a calculated one from the Materials Project"}, "notes_on_the_results": {"notes": ["Band gap in PBEsol-1/2, by VASP, on the structure that r²SCAN+rVV10 gave: 1.25 eV, direct, at Γ.", "In plain PBEsol, the valence top's projection on the atoms' orbitals is 74% P p. Half an electron was taken from P 3p.", "The radius was scanned on a coarser k-mesh, where plain PBEsol gives a gap of 0.34 eV. With P 3p's potential cut off at 1.69, 1.98 and 2.31 Å, the gap is 0.99, 1.23 and 1.14 eV, so 2.05 Å was taken, at the peak of a curve through those.", "With the correction, Cd 4d holds 13% of the top on that mesh, short of the quarter from which a shell is corrected. Correcting it too would give 1.42 eV there, in place of 1.25. That threshold is only a convention, and a like crystal may fall on its other side.", "With the correction, the projection is 73% P p and 13% Cd d at the valence top, and 37% P s, 33% Sn s, 16% Cd s and 12% P p at the conduction bottom.", "Band gap in r²SCAN+rVV10 itself, by our DFT code in the ground state: 0.81 eV, direct, at Γ."]}, "run_times": {"this_calculation": ["VASP, PBEsol-1/2 ground state and band-edge search, with the coarser runs that choose the correction (8 atoms, 5×5×5 k-mesh): 2.7 min on 16 vCPUs (AMD EPYC)."]}}